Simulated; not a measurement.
{"formula": "Sr3Ga2SnSi", "space_group": "Imm2", "property": "relaxed structure and formation energy", "method": {"name": "r²SCAN", "program": "dft", "known_error": "On alloys and other crystals with few anions or none in our tests, it missed measured formation enthalpies by 0.05 eV per atom and volumes by 1.5% on average. Its competing phases and elements may have used any of our builds. Put on one zero, their energies agreed within 0.13 meV per atom in nine of ten, but about one magnetic run in fifty ended in another state."}, "notes": ["A learned potential took the relaxation's first steps, and DFT finished it. No distortion of lower symmetry was looked for, except any that an order of spins or orbitals brings, so the crystal may be unstable against one.", "The values with spin–orbit coupling rest on a further run, with no atom moved. All the others leave it out.", "The hull is built from a list of measured and predicted phases of these elements, in the same method. Most of those were relaxed by a learned potential and then loosely by DFT, which in a few left the potential's cell as it was.", "The states at the Fermi level are averaged over about 0.1 eV.", "A label such as Sr1 counts that element's sites, in the structure's order.", "Our list of phases has no other structure of this formula, so none was compared.", "r²SCAN puts grey tin, the reference for Sn, about 0.1 eV per atom too far below white tin, the metal (against the real difference in Mehl et al., arXiv:2010.07168). So a metal's formation energy can be about 0.1 eV too high for each Sn atom, as our fit to measured intermetallics also finds, with a wide scatter. That changes its energy above the hull only where elemental Sn is a competing phase."], "values": {"formation_energy_eV_per_atom": -0.635, "energy_above_hull_meV_per_atom": 23, "cohesive_energy_eV_per_atom": 3.35, "band_gap_eV": 0.0, "states_at_fermi_level_per_eV_per_atom": 0.28, "unenhanced_sommerfeld_coefficient_mJ_per_K2_per_mol_of_atoms": 0.66, "density_g_per_cm3": 4.5, "volume_Å3_per_atom": 28.96, "magnetic_order": "none", "formation_energy_with_spin_orbit_eV_per_atom": -0.636, "band_gap_with_spin_orbit_eV": 0.0, "states_at_fermi_level_with_spin_orbit_per_eV_per_atom": 0.28, "dimensions_of_bonding": 3, "is_polar": true, "nearest_neighbours_Å": {"Ga–Ga": 2.43, "Ga–Si": 2.55, "Ga–Sn": 2.67, "Sr–Ga": 3.26, "Sr–Sn": 3.37}, "neighbours": {"Sr1": "2 Ga at 3.26 Å, 4 Si at 3.35 Å, 1 Sn at 3.49 Å and 6 Sr (2 at 4.04 and 4 at 4.17 Å)", "Sr2": "4 Sn at 3.37 Å, 1 Si at 3.43 Å, 2 Ga at 3.45 Å and 8 Sr (4 at 4.17, 2 at 4.22 and 2 at 4.31 Å)", "Sr3": "8 Ga (4 at 3.46 and 4 at 3.48 Å), 2 Si at 3.56 Å, 2 Sn at 3.68 Å and 6 Sr (2 at 4.04, 2 at 4.22 and 2 at 4.31 Å)", "Ga1": "1 Ga at 2.43 Å, 2 Si at 2.55 Å and 6 Sr (2 at 3.26 and 4 at 3.48 Å)", "Ga2": "1 Ga at 2.43 Å, 2 Sn at 2.67 Å and 6 Sr (2 at 3.45 and 4 at 3.46 Å)", "Sn": "2 Ga at 2.67 Å (108° apart) and 7 Sr (4 at 3.37, 1 at 3.49 and 2 at 3.68 Å)", "Si": "2 Ga at 2.55 Å (116° apart) and 7 Sr (4 at 3.35, 1 at 3.43 and 2 at 3.56 Å)"}, "lowest_mixture_of_other_formulas": [{"formula": "Sr2Ga3Si", "space_group": "Fmmm", "share_of_atoms": 0.571, "formation_energy_eV_per_atom": -0.607, "structure_is_from": "OQMD"}, {"formula": "SrSn", "space_group": "Cmcm", "share_of_atoms": 0.191, "formation_energy_eV_per_atom": -0.795, "structure_is_from": "the Materials Project"}, {"formula": "Sr2Sn", "space_group": "Pnma", "share_of_atoms": 0.143, "formation_energy_eV_per_atom": -0.753, "structure_is_from": "the Materials Project"}, {"formula": "SrSi", "space_group": "Cmcm", "share_of_atoms": 0.095, "formation_energy_eV_per_atom": -0.547, "structure_is_from": "the Materials Project"}], "energy_above_that_mixture_meV_per_atom": 23}, "structure": {"cell": {"a": 4.312, "b": 4.869, "c": 19.314}, "sites": [["Sr", "2a", 0, 0, 0], ["Sr", "2a", 0, 0, 0.3647], ["Sr", "2b", 0, 0.5, 0.6766], ["Ga", "2b", 0, 0.5, 0.1123], ["Ga", "2b", 0, 0.5, 0.2381], ["Sn", "2a", 0, 0, 0.8192], ["Si", "2a", 0, 0, 0.5421]], "relaxed_in": "r²SCAN", "before_relaxation": {"source": "a calculated one from the Open Quantum Materials Database", "space_group": "Imm2", "cell": {"a": 4.326, "b": 4.852, "c": 19.44}, "sites": [["Sr", "2a", 0, 0, 0], ["Sr", "2a", 0, 0, 0.3663], ["Sr", "2b", 0, 0.5, 0.6779], ["Ga", "2b", 0, 0.5, 0.113], ["Ga", "2b", 0, 0.5, 0.2395], ["Sn", "2a", 0, 0, 0.8218], ["Si", "2a", 0, 0, 0.5423]]}}, "notes_on_the_results": {"notes": ["The formation energy is relative to fcc Sr (ferromagnetic in r²SCAN, unlike the real metal; the moments lower that metal by about 8 meV per Sr atom), α-Ga, grey Sn and diamond Si.", "No moments survive from a start with parallel spins.", "Its electrons could fill whole bands, but these overlap the next by at least 1.38 eV."]}, "run_times": {"relaxation_and_ground_state": ["The learned potential PET-MAD, first guess at the structure, which DFT may not use (7 atoms): 17 s on 4 vCPUs (AMD EPYC).", "r²SCAN single point, 4 runs (7 atoms): from 12 s (160 k-points, light settings) to 22 s (160 k-points, spin-polarised, light settings) on 4 vCPUs (AMD EPYC), summing to 71 s.", "r²SCAN relaxation (7 atoms, 240 k-points, 6 steps): 20 s on 16 vCPUs (Intel Xeon).", "r²SCAN single point with band energies (7 atoms, 243 k-points, bands at 220 k-points): 11 s on 16 vCPUs (AMD EPYC).", "r²SCAN single point with density of states (7 atoms, 144 k-points, 1,152-point k-mesh for the density of states): 11 s on 16 vCPUs (AMD EPYC).", "r²SCAN+SOC single point with density of states (7 atoms, 144 k-points, 1,152-point k-mesh for the density of states): 37 s on 16 vCPUs (AMD EPYC).", "Together these used 27 vCPU-minutes."]}}